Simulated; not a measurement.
{"formula": "CsPTeSe3", "space_group": "C2/m", "property": "electric field gradients and quadrupole couplings", "method": {"name": "r²SCAN+rVV10", "program": "dft", "known_error": "In our tests on 74 crystals, 83 quadrupole couplings of various elements lay typically 10% from the measured ones, and within 25% four times in five, though small ones can be far off."}, "notes": ["The gradients are for atoms at rest. Vzz is the tensor's principal value of largest size. A coupling is the size of eQVzz/h, for the isotope's tabulated quadrupole moment Q (Stone, IAEA, INDC(NDS)-0833, 2021). A site's number counts its element's sites in the structure's order.", "Spin–orbit coupling is left out, which can move the gradients at and beside Te. In our tests it moved some heavy elements' by next to nothing, and Bi's in Bi₂Se₃ by over half."], "caution": "Some of these results are doubtful; see the notes after them.", "values": {"sites": {"Cs": {"Vzz_1e21_V_per_m2": 4.74, "asymmetry": 0.66, "Vzz_axis": "towards a neighbouring Se", "isotope": "133Cs", "quadrupole_coupling_size_MHz": 0.393, "highest_NQR_line_MHz": 0.08}, "P": {"Vzz_1e21_V_per_m2": -1.64, "asymmetry": 0.46}, "Te": {"Vzz_1e21_V_per_m2": -111, "asymmetry": 0.24}, "Se1": {"Vzz_1e21_V_per_m2": 49.3, "asymmetry": 0.05}, "Se2": {"Vzz_1e21_V_per_m2": -39.8, "asymmetry": 0.92}}}, "structure": {"cell": {"a": 12.668, "b": 7.377, "c": 8.945, "beta": 113.81}, "sites": [["Cs", "4i", 0.1897, 0, 0.7619], ["P", "4i", 0.4806, 0, 0.366], ["Te", "4g", 0, 0.2995, 0], ["Se", "4i", 0.2983, 0, 0.2284], ["Se", "8j", 0.0814, 0.2647, 0.3393]], "relaxed_in": "r²SCAN+rVV10", "starting_structure": "a calculated one from the Alexandria database"}, "ground_state": {"method": "r²SCAN+rVV10", "program": "dft", "energy_above_hull_meV_per_atom": 10, "magnetic_order": "none"}, "notes_on_the_results": {"notes": ["Where the asymmetry is near 1, Vzz's sign and axis say little.", "The remaining notes are on the crystal's structure and ground state.", "In r²SCAN+rVV10, a gap as narrow as this crystal's is often half the real one, or less."]}, "run_times": {"this_property": ["r²SCAN+rVV10 single point with electric field gradients (12 atoms, 100 k-points): 12 s on 16 vCPUs (Intel Xeon)."]}}